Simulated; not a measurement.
{"subject": "A step of wet etching: the In–P bond of In(OH)₂(H₂O)–PH₂, attacked in water by HF, with 3 further water molecules", "context": "The cluster is a free molecule that stands for one site of InP, with no lattice to hold it. A metal starts with at most four neighbours here, fewer than it has in many solids, and so may react far more easily than its film. Its levels include its uptake of water, which is taken to be fast, so they aren't like for like with a nonmetal's. It can take up only the case's own few waters, which it shares with any second metal, so it may still have too few. The etchant is met in dilute HF. Clusters and etchants are crossed systematically, so this needn't be a workable etch, and one step's rate isn't a film's etch rate.", "cluster_smiles": "[OH][In:1]([OH])(<-[OH2])[PH2:2]", "etchant_smiles": "[FH:3]", "numbered_atoms": "1 is the centre, 2 leaves it, and 3 or an atom like it attacks. Protons on N, O, S and halogens are free to move, so the names are of the starting forms.", "total_charge": 0, "method": {"search": "A learned potential (OrbMol-v2), with a correction for the solvent that we fitted to DFT, searched at random for the complexes, intermediates and saddles, with protons passing directly or by way of the other molecules. It kept only paths on which the named etchant breaks the named bond, though a water may bind the centre too, and which leave the cluster's other bonds whole. So an attack by another of the molecules, on another bond or on a capping group may be faster. Most of that search ran on a quicker network that we taught to copy the potential, which then refined the lowest. A second search tried more of the waters on each metal, and other ways of sharing them and their protons, at the minima and saddles of the likelier paths, and a third did so again at those that then seemed to decide the barrier. DFT converged those that seemed clearly lower, and ωB97M-V chose among them. B3LYP-D4 binds each of a metal's ligands about 10 kJ/mol more weakly than ωB97M-V. That, and its liking for H₃O⁺, were then allowed for in choosing those forms, the paths and the side wells. All structures are closed shells, so no path by way of radicals, or of the solid's own electrons and holes, was searched.", "structures_and_vibrations": "B3LYP-D4 in PySCF, in a C-PCM continuum of water with SMD's radii (but at least 2 Å for metals), then converged the lowest candidates, followed each saddle downhill to both its ends by relaxations in short steps, and gave the vibrations, by differences of its forces. Its basis is def2-SVP on H to F, and def2-TZVP on heavier atoms without the main groups' f functions, with diffuse functions on N, chalcogens and halogens. Every structure, vibration and energy here is from DFT or beyond. ", "energies": "Final energies are single points by PySCF, in the def2-TZVPD basis with density fitting, in SMD's continuum of water at 25 °C, with SMD18's radii for Br and I and at least 2 Å for each metal. Elements past Kr have def2's scalar-relativistic core potentials, and there is no other relativity, no spin–orbit coupling and no counterpoise correction. The second continuum is C-PCM, with 1.2 times the van der Waals radii (1.32 Å for H, and at least 2.4 Å for metals) and no surface tensions. The values in a vacuum are on the same structures. There most ions with two or more negative charges don't bind their last electrons, which only the basis holds in. CCSD(T) is a composite estimate of its basis limit in a vacuum, with ωB97M-V's solvation energy added: Hartree–Fock in quadruple zeta, MP2's correlation extrapolated from triple and quadruple zeta (both by PySCF), and Psi4's DLPNO-CCSD(T) less its local MP2 in triple zeta, with its normal cut-offs, but for a tight one on pairs and looser ones on triples. The bases are jun-cc-pV(n+d)Z for H, B to F and Al to Cl, cc-pwCVnZ for the d block, and aug-cc-pwCVnZ less its highest diffuse shell for the heavier p block, with core potentials from Cu on. The d block's outer cores and the heavier p block's d shells are correlated, and other cores are frozen. On 14 small reactions of ours, the local approximation was 0.014 eV (0.6% of their mean size) from canonical CCSD(T) on average, and at most 0.04 eV (3%), and bound every complex a little too weakly.", "charges_and_bond_orders": "Charges, Wiberg's bond orders (both in intrinsic atomic orbitals) and frontier levels are ωB97M-V's in SMD. Atoms are numbered by their lines in that point's own structure, and angles are in degrees.", "free_energies": "A free energy adds to each method's energy the zero-point and thermal terms of a rigid rotor and harmonic oscillator, with Grimme's free-rotor entropy for soft modes, at 1 mol/L. Each state is the lowest arrangement that was found for it, with no symmetry number or entropy of conformers, so values are for one bond. Changes of conformer and of hydrogen bonds, the moves of protons away from an intermediate's centre or within the reactants' and products' complexes, and a metal's uptake of water are all taken to be fast.", "barriers_and_rates": "The barrier is the largest rise in free energy along the path, from the separate reactants, their complex, or any intermediate that is reached before that rise's top. B3LYP-D4, with estimated thermal terms, judges which minima off the path are so reached. But where such a minimum seemed deep enough to raise the barrier, and its way in lay within about 30 kJ/mol of that top, ωB97M-V at 25 °C settles it for all methods. Every method's barrier is along the path that is lowest by ωB97M-V, which needn't be its own lowest. Rates are Eyring's, with no tunnelling or recrossing. The continuum is that of pure water at 25 °C at every temperature, which is a rough stand-in for a hot or concentrated bath, and its own entropy is counted in the energy. Bringing molecules together costs a gas's entropy here, so a barrier from the separate reactants probably grows too fast with temperature, by roughly 15 kJ/mol in 100 K, and these rates give no reliable activation energy."}, "known_errors": "These calculations missed their check against measurements, in every method. On 31 measured rates of molecules in water, ωB97M-V's barriers are 13 kJ/mol (17%) off on average, which is over a hundredfold in rate. It orders 49 of 53 clearly different pairs of molecules' rates rightly, but its differences are about as far off as the measured ones are large. Against 19 etch rates of Si, Ge and their compounds, each taken as one site's barrier, it's 27 kJ/mol (30%) off, and orders only 16 of 21 clear pairs rightly, so it doesn't predict selectivities. Its 22 activation energies are 30 kJ/mol (51%) too low on average. No molecule tested an oxidation, fluoride's attack on Si, or any bond of Si or Ge but Si–O, and nothing tested HfO₂, ZrO₂, a low-k film or any III–V compound but AlN. For metals, ωB97M-V's barriers are 15 kJ/mol (29%) too low on average for eight exchanges on dissolved Al and Ga. Against nine etch rates of metals' oxides they are 44 (54%) too low, and order only 8 of 14 clear pairs rightly. In our own tests, three new searches in place of the one, with an earlier and less thorough way of following them up, moved 102 barriers by 4 kJ/mol (6%) on average, 13 of them by over 10, and by at most 26. Converging and vibrating the structures again in a triple-zeta basis on every atom moved 21 smaller cases' barriers by 1.2 kJ/mol (1.4%) on average, and by at most 4. The forces leave out the grid's response. Adding it, on a finer grid, moved 34 structures' free energies by 0.3 kJ/mol on average (0.4% of a typical barrier), and by at most 3.", "separate_reactants": {"about": "The zero of every level is the cluster alone at 1 mol/L, and the etchant together with its waters at 1 mol/L, each in the continuum. Its metal has taken up no more water there, so the other levels include any that it then binds.", "cluster": {"centre": "In2", "centre's_charge": 1.38, "centre's_neighbours": [{"atoms": "In2–P5", "group": "PH₂, which leaves", "length_ang": 2.504, "bond_order": 0.9, "charge": -0.27}, {"atoms": "In2–O1", "group": "OH", "length_ang": 2.073, "bond_order": 0.56, "charge": -1.01, "hydrogen_bonds_accepted": 0, "angle_from_the_leaving_atom": 126}, {"atoms": "In2–O3", "group": "OH", "length_ang": 2.071, "bond_order": 0.56, "charge": -1.01, "hydrogen_bonds_accepted": 0, "angle_from_the_leaving_atom": 129}, {"atoms": "In2–O4", "group": "OH₂", "length_ang": 2.327, "bond_order": 0.24, "charge": -0.73, "hydrogen_bonds_accepted": 0, "angle_from_the_leaving_atom": 102}], "highest_filled_eV": -9.118, "lowest_empty_eV": 0.24}, "etchant_with_its_waters": {"molecules": "HF + 3 H₂O", "highest_filled_eV": -11.694}}, "mechanism": "binding first: the metal takes a new group, beside its waters or in place of one, and the bond breaks afterwards", "lowest_path_found": [{"point": "the reactants' complex", "molecules": "InH₉PO₄⁺ + F⁻ + 2 H₂O", "free_energy_at_25_C_kJ_per_mol": {"ωB97M-V": -21.9, "PBE0-D3(BJ)": -19.5, "r²SCAN-D4": -30.2, "LC-ωPBE-D3(BJ)": -17.1, "CCSD(T)": -9.9, "ωB97M-V in C-PCM": -28.0}, "energy_without_thermal_terms_by_ωB97M-V_kJ_per_mol": -100.5, "centre": "In2", "centre's_charge": 1.36, "centre's_neighbours": [{"atoms": "In2–P5", "group": "PH₂, which leaves", "length_ang": 2.497, "bond_order": 0.94, "charge": -0.24}, {"atoms": "In2–O1", "group": "OH₂", "length_ang": 2.348, "bond_order": 0.25, "charge": -0.76, "hydrogen_bonds_accepted": 0, "angle_from_the_leaving_atom": 102}, {"atoms": "In2–O3", "group": "OH₂", "length_ang": 2.376, "bond_order": 0.23, "charge": -0.74, "hydrogen_bonds_accepted": 0, "angle_from_the_leaving_atom": 100}, {"atoms": "In2–O4", "group": "OH", "length_ang": 2.08, "bond_order": 0.53, "charge": -0.95, "hydrogen_bonds_accepted": 1, "angle_from_the_leaving_atom": 140}, {"atoms": "In2–O9", "group": "OH₂", "length_ang": 2.251, "bond_order": 0.31, "charge": -0.76, "hydrogen_bonds_accepted": 0, "angle_from_the_leaving_atom": 114}]}, {"point": "saddle 1", "what": "Between the two ends of its descents, H16 moves from F6 to P5.", "unstable_mode_per_cm": "750i", "that_mode_mostly_changes": ["F6–H16", "P5–H16"], "free_energy_at_25_C_kJ_per_mol": {"ωB97M-V": 49.9, "PBE0-D3(BJ)": 44.6, "r²SCAN-D4": 34.6, "LC-ωPBE-D3(BJ)": 35.5, "CCSD(T)": 57.5, "ωB97M-V in C-PCM": 50.5}, "energy_without_thermal_terms_by_ωB97M-V_kJ_per_mol": -0.3, "centre": "In2", "centre's_charge": 1.44, "centre's_neighbours": [{"atoms": "In2–P5", "group": "PH₃, which leaves", "length_ang": 2.534, "bond_order": 0.7, "charge": -0.02}, {"atoms": "In2–O1", "group": "OH", "length_ang": 2.083, "bond_order": 0.52, "charge": -0.96, "hydrogen_bonds_accepted": 1, "angle_from_the_leaving_atom": 114}, {"atoms": "In2–O3", "group": "OH", "length_ang": 2.06, "bond_order": 0.59, "charge": -1.0, "hydrogen_bonds_accepted": 0, "angle_from_the_leaving_atom": 129}, {"atoms": "In2–O4", "group": "OH₂", "length_ang": 2.314, "bond_order": 0.26, "charge": -0.75, "hydrogen_bonds_accepted": 0, "angle_from_the_leaving_atom": 93}, {"atoms": "In2–O8", "group": "OH₂", "length_ang": 2.385, "bond_order": 0.22, "charge": -0.72, "hydrogen_bonds_accepted": 0, "angle_from_the_leaving_atom": 92}], "other_changing_bonds": [{"atoms": "P5–H16", "length_ang": 1.6, "bond_order": 0.65}, {"atoms": "F6–H16", "length_ang": 1.27, "bond_order": 0.29}]}, {"point": "intermediate 1", "what": "an intermediate with the bond whole, and no new group other than water on the metal", "molecules": "InH₁₁PO₅⁺ + F⁻ + H₂O", "free_energy_at_25_C_kJ_per_mol": {"ωB97M-V": 9.1, "PBE0-D3(BJ)": 20.9, "r²SCAN-D4": 0.6, "LC-ωPBE-D3(BJ)": 2.5, "CCSD(T)": 16.4, "ωB97M-V in C-PCM": 4.5}, "energy_without_thermal_terms_by_ωB97M-V_kJ_per_mol": -51.7, "centre": "In2", "centre's_charge": 1.48, "centre's_neighbours": [{"atoms": "In2–P5", "group": "PH₃, which leaves", "length_ang": 2.732, "bond_order": 0.44, "charge": 0.2}, {"atoms": "In2–O1", "group": "OH₂", "length_ang": 2.298, "bond_order": 0.27, "charge": -0.75, "hydrogen_bonds_accepted": 0, "angle_from_the_leaving_atom": 167}, {"atoms": "In2–O3", "group": "OH", "length_ang": 2.095, "bond_order": 0.53, "charge": -1.02, "hydrogen_bonds_accepted": 0, "angle_from_the_leaving_atom": 95}, {"atoms": "In2–O4", "group": "OH₂", "length_ang": 2.299, "bond_order": 0.27, "charge": -0.75, "hydrogen_bonds_accepted": 0, "angle_from_the_leaving_atom": 87}, {"atoms": "In2–O8", "group": "OH", "length_ang": 2.097, "bond_order": 0.53, "charge": -1.02, "hydrogen_bonds_accepted": 0, "angle_from_the_leaving_atom": 96}, {"atoms": "In2–O9", "group": "OH₂", "length_ang": 2.277, "bond_order": 0.28, "charge": -0.74, "hydrogen_bonds_accepted": 0, "angle_from_the_leaving_atom": 87}]}, {"point": "held point 1", "what": "No lower saddle was found for this part, in which In2–F6 forms. In its place this is the structure relaxed with In2–F6 held apart, from which DFT falls to the bonded side when it's let go.", "force_left_on_that_bond_eV_per_ang": 0.07, "free_energy_at_25_C_kJ_per_mol": {"ωB97M-V": 38.8, "PBE0-D3(BJ)": 44.1, "r²SCAN-D4": 31.1, "LC-ωPBE-D3(BJ)": 25.5, "CCSD(T)": 47.2, "ωB97M-V in C-PCM": 39.6}, "energy_without_thermal_terms_by_ωB97M-V_kJ_per_mol": -24.0, "centre": "In2", "centre's_charge": 1.47, "centre's_neighbours": [{"atoms": "In2–P5", "group": "PH₃, which leaves", "length_ang": 2.613, "bond_order": 0.56, "charge": 0.25}, {"atoms": "In2–O1", "group": "OH", "length_ang": 2.055, "bond_order": 0.59, "charge": -0.99, "hydrogen_bonds_accepted": 0, "angle_from_the_leaving_atom": 128}, {"atoms": "In2–O3", "group": "OH₂", "length_ang": 2.302, "bond_order": 0.26, "charge": -0.75, "hydrogen_bonds_accepted": 0, "angle_from_the_leaving_atom": 88}, {"atoms": "In2–O4", "group": "OH", "length_ang": 2.055, "bond_order": 0.6, "charge": -0.99, "hydrogen_bonds_accepted": 0, "angle_from_the_leaving_atom": 114}, {"atoms": "In2–F6", "group": "F", "length_ang": 3.588, "bond_order": 0, "charge": -0.74, "hydrogen_bonds_accepted": 2, "angle_from_the_leaving_atom": 53}, {"atoms": "In2–O9", "group": "OH₂", "length_ang": 2.321, "bond_order": 0.26, "charge": -0.76, "hydrogen_bonds_accepted": 0, "angle_from_the_leaving_atom": 84}]}, {"point": "intermediate 2", "what": "an intermediate with the bond whole, and a new group other than water on the metal", "molecules": "InH₉PO₄F + 2 H₂O", "free_energy_at_25_C_kJ_per_mol": {"ωB97M-V": -2.1, "PBE0-D3(BJ)": 10.3, "r²SCAN-D4": -10.2, "LC-ωPBE-D3(BJ)": -8.4, "CCSD(T)": 4.4, "ωB97M-V in C-PCM": -20.1}, "energy_without_thermal_terms_by_ωB97M-V_kJ_per_mol": -61.5, "centre": "In2", "centre's_charge": 1.49, "centre's_neighbours": [{"atoms": "In2–P5", "group": "PH₃, which leaves", "length_ang": 2.757, "bond_order": 0.43, "charge": 0.19}, {"atoms": "In2–O1", "group": "OH₂", "length_ang": 2.305, "bond_order": 0.26, "charge": -0.74, "hydrogen_bonds_accepted": 0, "angle_from_the_leaving_atom": 175}, {"atoms": "In2–O3", "group": "OH", "length_ang": 2.111, "bond_order": 0.48, "charge": -0.95, "hydrogen_bonds_accepted": 1, "angle_from_the_leaving_atom": 92}, {"atoms": "In2–O4", "group": "OH", "length_ang": 2.111, "bond_order": 0.48, "charge": -0.95, "hydrogen_bonds_accepted": 1, "angle_from_the_leaving_atom": 92}, {"atoms": "In2–F6", "group": "F", "length_ang": 2.093, "bond_order": 0.41, "charge": -0.74, "hydrogen_bonds_accepted": 0, "angle_from_the_leaving_atom": 93}, {"atoms": "In2–O9", "group": "OH₂", "length_ang": 2.333, "bond_order": 0.24, "charge": -0.75, "hydrogen_bonds_accepted": 0, "angle_from_the_leaving_atom": 90}]}, {"point": "saddle 2", "what": "Between the two ends of its descents, In2–P5 breaks.", "unstable_mode_per_cm": "56i", "that_mode_mostly_changes": ["In2–P5"], "free_energy_at_25_C_kJ_per_mol": {"ωB97M-V": 4.8, "PBE0-D3(BJ)": 22.7, "r²SCAN-D4": 3.8, "LC-ωPBE-D3(BJ)": 5.2, "CCSD(T)": 11.5, "ωB97M-V in C-PCM": -9.6}, "energy_without_thermal_terms_by_ωB97M-V_kJ_per_mol": -53.1, "centre": "In2", "centre's_charge": 1.6, "centre's_neighbours": [{"atoms": "In2–P5", "group": "PH₃, which leaves", "length_ang": 3.624, "bond_order": 0.12, "charge": 0.08}, {"atoms": "In2–O1", "group": "OH", "length_ang": 2.077, "bond_order": 0.53, "charge": -0.95, "hydrogen_bonds_accepted": 1, "angle_from_the_leaving_atom": 168}, {"atoms": "In2–O3", "group": "OH₂", "length_ang": 2.284, "bond_order": 0.28, "charge": -0.74, "hydrogen_bonds_accepted": 0, "angle_from_the_leaving_atom": 81}, {"atoms": "In2–O4", "group": "OH₂", "length_ang": 2.297, "bond_order": 0.27, "charge": -0.74, "hydrogen_bonds_accepted": 0, "angle_from_the_leaving_atom": 89}, {"atoms": "In2–F6", "group": "F", "length_ang": 2.044, "bond_order": 0.45, "charge": -0.71, "hydrogen_bonds_accepted": 0, "angle_from_the_leaving_atom": 62}, {"atoms": "In2–O9", "group": "OH", "length_ang": 2.07, "bond_order": 0.54, "charge": -0.94, "hydrogen_bonds_accepted": 1, "angle_from_the_leaving_atom": 76}]}, {"point": "the products' complex", "molecules": "InH₈O₅F + H₃P + H₂O", "free_energy_at_25_C_kJ_per_mol": {"ωB97M-V": -4.8, "PBE0-D3(BJ)": 17.7, "r²SCAN-D4": -4.9, "LC-ωPBE-D3(BJ)": -3.3, "CCSD(T)": -0.5, "ωB97M-V in C-PCM": -16.0}, "energy_without_thermal_terms_by_ωB97M-V_kJ_per_mol": -55.0, "centre": "In2", "centre's_charge": 1.59, "centre's_neighbours": [{"atoms": "In2–P5", "group": "PH₃, which leaves", "length_ang": 4.498, "bond_order": 0, "charge": 0.07}, {"atoms": "In2–O1", "group": "OH", "length_ang": 2.075, "bond_order": 0.56, "charge": -1.01, "hydrogen_bonds_accepted": 0}, {"atoms": "In2–O3", "group": "OH₂", "length_ang": 2.314, "bond_order": 0.25, "charge": -0.74, "hydrogen_bonds_accepted": 0}, {"atoms": "In2–O4", "group": "OH₂", "length_ang": 2.355, "bond_order": 0.22, "charge": -0.72, "hydrogen_bonds_accepted": 0}, {"atoms": "In2–F6", "group": "F", "length_ang": 2.088, "bond_order": 0.41, "charge": -0.74, "hydrogen_bonds_accepted": 0}, {"atoms": "In2–O7", "group": "OH₂", "length_ang": 2.32, "bond_order": 0.24, "charge": -0.72, "hydrogen_bonds_accepted": 0}, {"atoms": "In2–O9", "group": "OH", "length_ang": 2.096, "bond_order": 0.49, "charge": -0.95, "hydrogen_bonds_accepted": 1}]}], "barrier": {"at_25_C_kJ_per_mol": {"ωB97M-V": 82.2, "PBE0-D3(BJ)": 80.1, "r²SCAN-D4": 72.8, "LC-ωPBE-D3(BJ)": 65.4, "CCSD(T)": 85.3, "ωB97M-V in C-PCM": 92.6}, "range_over_the_methods_kJ_per_mol": 27.2, "that_range_as_percent_of_ωB97M-V's_barrier": 33, "by_ωB97M-V_it_runs": "from intermediate 3, a side well that is reached more easily than that top, to saddle 1", "its_parts_by_ωB97M-V_kJ_per_mol": {"energy_in_a_vacuum": 181.7, "the_continuum": -81.9, "zero_point_energy": -17.5, "thermal_enthalpy": 0.7, "minus_T_times_entropy": -0.8}, "the_same_rise_by_the_structures'_B3LYP-D4_kJ_per_mol": 84.3}, "rates": [{"celsius": 25, "barrier_by_ωB97M-V_kJ_per_mol": 82.2, "log10_of_the_rate_per_second_with_1_mol_per_L_of_etchant": {"ωB97M-V": -1.6, "PBE0-D3(BJ)": -1.2, "r²SCAN-D4": 0.0, "LC-ωPBE-D3(BJ)": 1.3, "CCSD(T)": -2.2, "ωB97M-V in C-PCM": -3.4}}, {"celsius": 80, "barrier_by_ωB97M-V_kJ_per_mol": 82.0, "log10_of_the_rate_per_second_with_1_mol_per_L_of_etchant": {"ωB97M-V": 0.7, "PBE0-D3(BJ)": 1.0, "r²SCAN-D4": 2.1, "LC-ωPBE-D3(BJ)": 3.2, "CCSD(T)": 0.3, "ωB97M-V in C-PCM": -0.8}}], "another_path": {"mechanism": "binding first: the metal takes a new group, beside its waters or in place of one, and the bond breaks afterwards", "points": ["the reactants' complex", {"point": "saddle 3", "what": "Between the two ends of its descents, In2–F6 forms.", "unstable_mode_per_cm": "82i", "that_mode_mostly_changes": ["In2–F6"], "free_energy_at_25_C_kJ_per_mol": {"ωB97M-V": -8.6, "PBE0-D3(BJ)": -0.3, "r²SCAN-D4": -14.4, "LC-ωPBE-D3(BJ)": -2.5, "CCSD(T)": 2.5, "ωB97M-V in C-PCM": -15.1}, "energy_without_thermal_terms_by_ωB97M-V_kJ_per_mol": -79.2, "centre": "In2", "centre's_charge": 1.35, "centre's_neighbours": [{"atoms": "In2–P5", "group": "PH₂, which leaves", "length_ang": 2.513, "bond_order": 0.89, "charge": -0.28}, {"atoms": "In2–O1", "group": "OH₂", "length_ang": 2.369, "bond_order": 0.23, "charge": -0.75, "hydrogen_bonds_accepted": 0, "angle_from_the_leaving_atom": 100}, {"atoms": "In2–O3", "group": "OH", "length_ang": 2.083, "bond_order": 0.55, "charge": -1.01, "hydrogen_bonds_accepted": 0, "angle_from_the_leaving_atom": 128}, {"atoms": "In2–F6", "group": "F", "length_ang": 2.616, "bond_order": 0.14, "charge": -0.67, "hydrogen_bonds_accepted": 3, "angle_from_the_leaving_atom": 83}, {"atoms": "In2–O7", "group": "OH₂", "length_ang": 2.35, "bond_order": 0.24, "charge": -0.75, "hydrogen_bonds_accepted": 0, "angle_from_the_leaving_atom": 95}, {"atoms": "In2–O9", "group": "OH₂", "length_ang": 2.291, "bond_order": 0.26, "charge": -0.73, "hydrogen_bonds_accepted": 0, "angle_from_the_leaving_atom": 145}]}, {"point": "intermediate 3", "what": "an intermediate with the bond whole, and a new group other than water on the metal", "molecules": "InH₅PO₂F + 4 H₂O", "free_energy_at_25_C_kJ_per_mol": {"ωB97M-V": -32.3, "PBE0-D3(BJ)": -35.6, "r²SCAN-D4": -38.1, "LC-ωPBE-D3(BJ)": -30.0, "CCSD(T)": -27.9, "ωB97M-V in C-PCM": -42.1}, "energy_without_thermal_terms_by_ωB97M-V_kJ_per_mol": -100.1, "centre": "In2", "centre's_charge": 1.39, "centre's_neighbours": [{"atoms": "In2–P5", "group": "PH₂, which leaves", "length_ang": 2.496, "bond_order": 0.95, "charge": -0.23}, {"atoms": "In2–O1", "group": "OH₂", "length_ang": 2.216, "bond_order": 0.33, "charge": -0.76, "hydrogen_bonds_accepted": 0, "angle_from_the_leaving_atom": 109}, {"atoms": "In2–O3", "group": "OH", "length_ang": 2.07, "bond_order": 0.54, "charge": -0.94, "hydrogen_bonds_accepted": 1, "angle_from_the_leaving_atom": 135}, {"atoms": "In2–F6", "group": "F", "length_ang": 2.091, "bond_order": 0.39, "charge": -0.68, "hydrogen_bonds_accepted": 1, "angle_from_the_leaving_atom": 115}]}, {"point": "saddle 4", "what": "Between the two ends of its descents, H18 moves from O1 to O3, H19 moves from O3 to O8 and H20 moves from O8 to P5.", "unstable_mode_per_cm": "1148i", "that_mode_mostly_changes": ["O8–H20", "P5–H20"], "free_energy_at_25_C_kJ_per_mol": {"ωB97M-V": 57.8, "PBE0-D3(BJ)": 48.4, "r²SCAN-D4": 36.5, "LC-ωPBE-D3(BJ)": 43.8, "CCSD(T)": 64.6, "ωB97M-V in C-PCM": 48.4}, "energy_without_thermal_terms_by_ωB97M-V_kJ_per_mol": 5.3, "centre": "In2", "centre's_charge": 1.44, "centre's_neighbours": [{"atoms": "In2–P5", "group": "PH₃, which leaves", "length_ang": 2.539, "bond_order": 0.69, "charge": -0.05}, {"atoms": "In2–O1", "group": "OH", "length_ang": 2.096, "bond_order": 0.49, "charge": -0.95, "hydrogen_bonds_accepted": 1, "angle_from_the_leaving_atom": 112}, {"atoms": "In2–O4", "group": "OH", "length_ang": 2.068, "bond_order": 0.58, "charge": -1.0, "hydrogen_bonds_accepted": 0, "angle_from_the_leaving_atom": 130}, {"atoms": "In2–F6", "group": "F", "length_ang": 2.151, "bond_order": 0.34, "charge": -0.7, "hydrogen_bonds_accepted": 1, "angle_from_the_leaving_atom": 92}, {"atoms": "In2–O7", "group": "OH₂", "length_ang": 2.424, "bond_order": 0.2, "charge": -0.73, "hydrogen_bonds_accepted": 0, "angle_from_the_leaving_atom": 94}], "other_changing_bonds": [{"atoms": "P5–H20", "length_ang": 1.639, "bond_order": 0.6}, {"atoms": "O8–H20", "length_ang": 1.317, "bond_order": 0.33}]}, "intermediate 2", "saddle 2", "the products' complex"], "barrier_at_25_C_kJ_per_mol": {"ωB97M-V": 90.1, "PBE0-D3(BJ)": 84.0, "r²SCAN-D4": 74.6, "LC-ωPBE-D3(BJ)": 73.7, "CCSD(T)": 92.5, "ωB97M-V in C-PCM": 90.5}}, "net_reaction": {"about": "That bond's reaction with the neutral reagent, between separate molecules in the continuum with no explicit water, each at 1 mol/L but for water, which is pure. Against eight measured equilibria, ωB97M-V's net reactions are 28 kJ/mol (109%) too favourable for the four in which HF replaces a borate's OH, and 6 (47%) off on average for the rest. Against the NBS tables (Wagman et al., J. Phys. Chem. Ref. Data 11, Suppl. 2, 1982), ωB97M-V in SMD hydrates a lone HF 14 kJ/mol (43%) too weakly, and a water 4 kJ/mol (16%) too strongly, which by itself makes the side with HF too high.", "smiles": "F + [OH][In]([OH])(<-[OH2])[PH2] >> P + [OH][In]([OH])(<-[OH2])[F]", "free_energy_at_25_C_kJ_per_mol": {"ωB97M-V": -19.4, "PBE0-D3(BJ)": -7.4, "r²SCAN-D4": -18.3, "LC-ωPBE-D3(BJ)": -23.5, "CCSD(T)": -17.1, "ωB97M-V in C-PCM": -15.3}, "energy_without_thermal_terms_by_ωB97M-V_kJ_per_mol": -11.1}, "other_saddles_or_held_points": {"about": "These are the structures' own B3LYP-D4 energies, with no thermal terms, above the reactants' complex. None is on the paths above.", "list": [{"between": ["the reactants' complex", "an intermediate with the bond whole, and a new group other than water on the metal"], "is_a_saddle": true, "energy_kJ_per_mol": 64.0, "changing_bonds_ang": ["In–F 3.18"]}, {"between": ["intermediate 2", "an intermediate with the bond whole, and a new group other than water on the metal"], "is_a_saddle": true, "energy_kJ_per_mol": 102.1, "changing_bonds_ang": ["P–H 1.68", "O–H 1.26", "O–H 1.02", "O–H 1.56"]}]}, "starts_in_the_search": 9209, "series": ["In(OH)₂(H₂O) bound to an element of group V, in which what changes is the group that leaves", "M(OH)₂(H₂O)–PH₂, in which what changes is the element M", "In(OH)₂(H₂O)–PH₂ with each etchant"], "structures_ang": {"the separate cluster": ["O -0.096 2.036 -0.997", "In -0.152 0.070 -0.342", "O -2.199 -0.235 -0.430", "O -0.206 0.541 1.936", "P 1.709 -1.598 -0.503", "H 0.818 2.290 -1.194", "H -2.398 -1.174 -0.298", "H -0.864 1.218 2.169", "H 0.638 0.872 2.288", "H 0.824 -2.685 -0.745", "H 1.926 -1.335 -1.884"], "the reactants' complex": ["O -0.552 -1.430 2.028", "In 0.063 -1.239 -0.230", "O 0.656 -0.094 -2.226", "O -1.796 -0.339 -0.467", "P 1.185 -3.432 -0.640", "F 0.052 0.937 2.728", "O -1.411 2.059 0.742", "O 0.642 2.346 -1.017", "O 1.410 0.313 0.689", "H -1.498 -1.630 2.114", "H 0.975 0.628 1.550", "H -1.974 -0.203 -1.410", "H 1.552 -0.308 -2.534", "H 0.100 -4.175 -0.097", "H 0.706 -3.515 -1.977", "H -1.645 1.205 0.288", "H -0.915 1.753 1.540", "H -0.417 -0.515 2.433", "H 0.919 3.250 -1.227", "H -0.139 2.413 -0.402", "H 1.410 1.108 0.109", "H 0.676 0.868 -1.992"], "saddle 1": ["O -0.107 -0.928 -1.772", "In -0.499 -1.217 0.254", "O -0.565 -3.155 0.948", "O 1.781 -1.226 0.651", "P -0.862 0.937 1.541", "F 0.753 2.882 0.211", "O -0.228 1.774 -2.180", "O -2.804 -1.370 -0.335", "O 2.792 1.163 0.047", "H 0.801 -1.207 -1.966", "H -1.489 -3.412 1.090", "H 2.183 -0.331 0.440", "H 2.015 -1.416 1.573", "H -2.238 1.224 1.607", "H -0.549 0.710 2.894", "H 0.000 2.118 0.890", "H -0.164 0.796 -2.021", "H 0.125 2.187 -1.367", "H -2.955 -2.008 -1.053", "H -3.170 -0.531 -0.662", "H 2.072 1.840 0.078", "H 3.108 1.169 -0.869"], "intermediate 1": ["O 1.236 -0.910 -1.573", "In 0.295 -0.740 0.516", "O 2.141 -0.957 1.482", "O -1.499 0.063 -0.676", "P -1.087 -0.026 2.761", "F -0.497 0.285 -3.003", "O 0.511 2.491 -2.088", "O -0.540 -2.658 0.360", "O 0.849 1.460 0.327", "H 0.614 -0.497 -2.252", "H 0.728 1.879 -0.581", "H -1.232 0.157 -1.646", "H -2.229 -0.576 -0.656", "H -1.081 -0.971 3.806", "H -2.469 0.228 2.651", "H -0.664 1.126 3.452", "H -0.163 3.188 -2.097", "H 1.340 -1.840 -1.832", "H 0.090 1.705 -2.538", "H -0.316 -3.163 1.155", "H 1.780 1.601 0.565", "H 2.192 -1.845 1.866"], "held point 1": ["O -0.636 1.304 -1.806", "In -0.702 1.133 0.241", "O 1.328 2.216 0.157", "O -1.701 2.586 1.296", "P 0.417 -0.686 1.746", "F 1.239 -1.670 -0.877", "O -1.195 -2.236 -1.310", "O 2.799 0.329 -0.929", "O -2.439 -0.400 0.099", "H -1.306 0.722 -2.194", "H 1.688 2.434 1.032", "H 1.968 1.552 -0.256", "H -1.817 2.294 2.213", "H -0.025 -2.005 1.584", "H 0.181 -0.455 3.115", "H -0.217 -2.030 -1.142", "H 1.815 -0.771 1.694", "H -1.326 -3.149 -1.014", "H 2.179 -0.472 -0.946", "H 3.014 0.515 -1.855", "H -2.064 -1.157 -0.454", "H -3.199 -0.052 -0.394"], "intermediate 2": ["O -0.944 2.212 0.307", "In 0.382 0.473 -0.422", "O 1.537 0.786 1.316", "O -1.104 0.006 -1.848", "P 1.873 -1.736 -1.129", "F 1.476 1.752 -1.666", "O -3.139 1.454 -1.021", "O 0.949 -1.309 2.787", "O -0.949 -0.863 0.951", "H -1.045 2.233 1.272", "H 2.466 0.900 1.065", "H -2.443 0.876 -1.466", "H -0.781 0.237 -2.732", "H 1.391 -2.978 -0.668", "H 3.211 -1.810 -0.693", "H -1.858 2.078 -0.071", "H 2.037 -2.024 -2.499", "H -3.443 2.071 -1.704", "H 1.297 -0.486 2.321", "H 0.747 -1.032 3.694", "H -0.383 -1.182 1.706", "H -1.277 -1.656 0.498"], "saddle 2": ["O -1.144 2.401 0.350", "In -0.210 0.581 -0.013", "O 1.480 0.825 1.505", "O -1.665 0.060 -1.712", "P 1.890 -2.175 -1.075", "F 1.188 0.948 -1.458", "O -3.193 2.216 -1.332", "O 1.232 -1.593 2.608", "O -0.882 -1.012 1.124", "H -1.335 2.503 1.295", "H 2.342 0.993 1.091", "H -2.318 0.816 -1.758", "H -1.231 0.024 -2.581", "H 2.366 -3.501 -0.890", "H 2.956 -1.564 -0.366", "H -2.488 2.428 -0.651", "H 2.482 -2.009 -2.354", "H -3.136 2.921 -1.994", "H 1.571 -0.032 2.012", "H 0.993 -1.607 3.547", "H 0.366 -1.533 2.108", "H -1.265 -1.689 0.546"], "the products' complex": ["O 1.040 0.872 2.671", "In 0.392 0.454 0.745", "O 2.010 1.840 -0.158", "O 2.049 -1.213 0.876", "P -3.691 -0.970 -0.494", "F -1.080 1.925 0.572", "O -1.083 -1.122 1.596", "O 2.044 0.680 -2.570", "O 0.114 -0.403 -1.147", "H 0.514 1.605 3.024", "H 2.218 1.498 -1.073", "H 2.812 -0.953 1.418", "H 2.418 -1.451 0.009", "H -3.317 -0.404 -1.738", "H -4.781 -0.095 -0.257", "H -1.910 -1.158 1.062", "H -4.465 -2.026 -1.038", "H -1.366 -0.913 2.502", "H 2.843 1.821 0.339", "H 2.731 0.015 -2.729", "H 1.281 0.184 -2.139", "H -0.773 -0.187 -1.473"], "saddle 3": ["O 1.360 0.349 -1.932", "In 0.468 0.901 0.192", "O 0.861 2.921 -0.132", "O 0.369 -2.135 -2.136", "P 1.756 -0.696 1.642", "F -1.055 -1.190 -0.192", "O -1.120 1.436 1.838", "O -2.294 -0.962 2.069", "O -1.392 1.141 -1.123", "H 1.117 -0.604 -2.104", "H 1.671 3.172 0.336", "H -0.208 -1.899 -1.357", "H 0.965 -2.829 -1.814", "H 2.949 0.081 1.620", "H 2.151 -1.508 0.545", "H -1.635 0.186 -1.040", "H 2.330 0.370 -1.892", "H -1.779 2.083 1.538", "H -1.630 0.602 2.044", "H -1.832 -1.186 1.214", "H -1.875 -1.518 2.743", "H -1.176 1.287 -2.059"], "intermediate 3": ["O 0.533 -1.398 -0.065", "In -0.460 -0.112 -1.572", "O 1.129 1.108 -2.095", "O 1.751 0.165 1.703", "P -2.128 -1.468 -2.840", "F -1.279 1.233 -0.197", "O 2.547 2.081 -0.073", "O -0.974 0.541 2.313", "O -1.327 -2.128 1.736", "H 1.085 -0.840 0.566", "H 1.634 0.726 -2.830", "H 2.040 0.929 1.143", "H 0.891 0.435 2.090", "H -1.112 -2.211 -3.505", "H -2.237 -0.502 -3.878", "H -2.208 -2.283 1.362", "H -0.165 -1.800 0.526", "H 2.032 1.744 -0.863", "H 2.215 2.978 0.084", "H -1.157 0.888 1.401", "H -1.461 1.113 2.925", "H -1.347 -1.198 2.068"], "saddle 4": ["O -0.891 1.739 0.519", "In 0.558 0.457 1.324", "O -1.371 1.128 -2.007", "O 1.092 0.749 3.301", "P 1.646 -0.983 -0.462", "F -0.933 -1.040 1.727", "O 2.075 2.320 1.001", "O -0.667 -1.425 -2.212", "O -1.960 -2.524 -0.150", "H -0.592 2.659 0.579", "H -2.309 1.312 -2.168", "H 0.680 0.060 3.844", "H -1.607 -1.954 0.589", "H 2.201 -2.128 0.140", "H 2.790 -0.346 -0.978", "H -1.230 -1.883 -1.520", "H 2.204 2.527 0.061", "H -1.209 1.383 -1.044", "H -0.988 -0.471 -2.200", "H 0.466 -1.310 -1.552", "H 2.966 2.135 1.341", "H -2.921 -2.405 -0.133"]}, "run_times": ["search by a learned potential (OrbMol-v2) plus a model of solvation, 6 runs (11 to 22 atoms): 74 to 1,946 s each on 16 vCPUs (AMD EPYC, Intel Xeon).", "convergence of saddles, with the descents to their ends, by B3LYP-D4 in C-PCM water, in PySCF, 10 runs (22 atoms): 343 to 684 s each on 8 vCPUs (AMD EPYC, Intel Xeon).", "relaxation of the lowest candidates by B3LYP-D4 in C-PCM water, in PySCF, 7 runs (22 atoms): 271 to 391 s each on 8 vCPUs (AMD EPYC, Intel Xeon).", "vibrations by B3LYP-D4 in C-PCM water, in PySCF, 14 runs (22 atoms): 352 to 690 s each on 16 vCPUs (AMD EPYC, Intel Xeon).", "def2-TZVPD single points in PySCF, in four functionals in SMD water, and in ωB97M-V also in C-PCM and a vacuum, 23 runs (2 to 22 atoms): 11 to 838 s each on 4 vCPUs (AMD EPYC, Intel Xeon).", "relaxation of the lowest candidates by B3LYP-D4 in C-PCM water, in PySCF, 10 runs (2 to 11 atoms): 12 to 117 s each on 4 vCPUs (AMD EPYC, Intel Xeon).", "vibrations by B3LYP-D4 in C-PCM water, in PySCF, 6 runs (2 to 11 atoms): 7 to 165 s each on 4 vCPUs (AMD EPYC, Intel Xeon).", "search by a learned potential (OrbMol-v2) plus a model of solvation, 3 runs (2 to 9 atoms): 11 to 129 s each on 4 vCPUs (AMD EPYC)."]}